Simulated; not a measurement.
{"subject": "A step of wet etching: the Ge–O bond of Ge(OH)₃–OSiH₃, attacked in water by HF, with 6 further water molecules", "context": "The cluster is a free molecule that stands for one site of SiGe's oxide, with no lattice to hold it. The etchant is met in dilute HF. Clusters and etchants are crossed systematically, so this needn't be a workable etch, and one step's rate isn't a film's etch rate.", "cluster_smiles": "[OH][Ge:1]([OH])([OH])[O:2][SiH3]", "etchant_smiles": "[FH:3]", "numbered_atoms": "1 is the centre, 2 leaves it, and 3 or an atom like it attacks. Protons on N, O, S and halogens are free to move, so the names are of the starting forms.", "total_charge": 0, "method": {"search": "A learned potential (OrbMol-v2), with a correction for the solvent that we fitted to DFT, searched at random for the complexes, intermediates and saddles, with protons passing directly or by way of the other molecules. It kept only paths on which the named etchant breaks the named bond, though a water may bind the centre too, and which leave the cluster's other bonds whole. So an attack by another of the molecules, on another bond or on a capping group may be faster. Most of that search ran on a quicker network that we taught to copy the potential, which then refined the lowest. All structures are closed shells, so no path by way of radicals, or of the solid's own electrons and holes, was searched.", "structures_and_vibrations": "B3LYP-D4 in PySCF, in a C-PCM continuum of water with SMD's radii (but at least 2 Å for metals), then converged the lowest candidates, followed each saddle downhill to both its ends by relaxations in short steps, and gave the vibrations, by differences of its forces. Its basis is def2-SVP on H to F, and def2-TZVP on heavier atoms without the main groups' f functions, with diffuse functions on N, chalcogens and halogens. Every structure, vibration and energy here is from DFT or beyond. ", "energies": "Final energies are single points by PySCF, in the def2-TZVPD basis with density fitting, in SMD's continuum of water at 25 °C, with SMD18's radii for Br and I and at least 2 Å for each metal. Elements past Kr have def2's scalar-relativistic core potentials, and there is no other relativity, no spin–orbit coupling and no counterpoise correction. The second continuum is C-PCM, with 1.2 times the van der Waals radii (1.32 Å for H, and at least 2.4 Å for metals) and no surface tensions. The values in a vacuum are on the same structures. There most ions with two or more negative charges don't bind their last electrons, which only the basis holds in. CCSD(T) is a composite estimate of its basis limit in a vacuum, with ωB97M-V's solvation energy added: Hartree–Fock in quadruple zeta, MP2's correlation extrapolated from triple and quadruple zeta (both by PySCF), and Psi4's DLPNO-CCSD(T) less its local MP2 in triple zeta, with its normal cut-offs, but for a tight one on pairs and looser ones on triples. The bases are jun-cc-pV(n+d)Z for H, B to F and Al to Cl, cc-pwCVnZ for the d block, and aug-cc-pwCVnZ less its highest diffuse shell for the heavier p block, with core potentials from Cu on. The d block's outer cores and the heavier p block's d shells are correlated, and other cores are frozen. On 14 small reactions of ours, the local approximation was 0.014 eV (0.6% of their mean size) from canonical CCSD(T) on average, and at most 0.04 eV (3%), and bound every complex a little too weakly.", "charges_and_bond_orders": "Charges, Wiberg's bond orders (both in intrinsic atomic orbitals) and frontier levels are ωB97M-V's in SMD. Atoms are numbered by their lines in that point's own structure, and angles are in degrees.", "free_energies": "A free energy adds to each method's energy the zero-point and thermal terms of a rigid rotor and harmonic oscillator, with Grimme's free-rotor entropy for soft modes, at 1 mol/L. Each state is the lowest arrangement that was found for it, with no symmetry number or entropy of conformers, so values are for one bond. Changes of conformer and of hydrogen bonds, the moves of protons away from an intermediate's centre or within the reactants' and products' complexes, and a metal's uptake of water are all taken to be fast.", "barriers_and_rates": "The barrier is the largest rise in free energy along the path, from the separate reactants, their complex, or any intermediate that is reached before that rise's top. B3LYP-D4, with estimated thermal terms, judges which minima off the path are so reached. But where such a minimum seemed deep enough to raise the barrier, and its way in lay within about 30 kJ/mol of that top, ωB97M-V at 25 °C settles it for all methods. Every method's barrier is along the path that is lowest by ωB97M-V, which needn't be its own lowest. Rates are Eyring's, with no tunnelling or recrossing. The continuum is that of pure water at 25 °C at every temperature, which is a rough stand-in for a hot or concentrated bath, and its own entropy is counted in the energy. Bringing molecules together costs a gas's entropy here, so a barrier from the separate reactants probably grows too fast with temperature, by roughly 15 kJ/mol in 100 K, and these rates give no reliable activation energy."}, "known_errors": "These calculations missed their check against measurements, in every method. On 31 measured rates of molecules in water, ωB97M-V's barriers are 13 kJ/mol (17%) off on average, which is over a hundredfold in rate. It orders 49 of 53 clearly different pairs of molecules' rates rightly, but its differences are about as far off as the measured ones are large. Against 19 etch rates of Si, Ge and their compounds, each taken as one site's barrier, it's 27 kJ/mol (30%) off, and orders only 16 of 21 clear pairs rightly, so it doesn't predict selectivities. Its 22 activation energies are 30 kJ/mol (51%) too low on average. No molecule tested an oxidation, fluoride's attack on Si, or any bond of Si or Ge but Si–O, and nothing tested HfO₂, ZrO₂, a low-k film or any III–V compound but AlN. In our own tests, three new searches in place of the one, with an earlier and less thorough way of following them up, moved 102 barriers by 4 kJ/mol (6%) on average, 13 of them by over 10, and by at most 26. Converging and vibrating the structures again in a triple-zeta basis on every atom moved 21 smaller cases' barriers by 1.2 kJ/mol (1.4%) on average, and by at most 4. The forces leave out the grid's response. Adding it, on a finer grid, moved 34 structures' free energies by 0.3 kJ/mol on average (0.4% of a typical barrier), and by at most 3.", "separate_reactants": {"about": "The zero of every level is the cluster alone at 1 mol/L, and the etchant together with its waters at 1 mol/L, each in the continuum.", "cluster": {"centre": "Ge2", "centre's_charge": 1.8, "centre's_neighbours": [{"atoms": "Ge2–O5", "group": "O(Si), which leaves", "length_ang": 1.762, "bond_order": 0.74, "charge": -0.98, "hydrogen_bonds_accepted": 0}, {"atoms": "Ge2–O1", "group": "OH", "length_ang": 1.772, "bond_order": 0.78, "charge": -0.86, "hydrogen_bonds_accepted": 0, "angle_from_the_leaving_atom": 102}, {"atoms": "Ge2–O3", "group": "OH", "length_ang": 1.771, "bond_order": 0.78, "charge": -0.87, "hydrogen_bonds_accepted": 0, "angle_from_the_leaving_atom": 113}, {"atoms": "Ge2–O4", "group": "OH", "length_ang": 1.771, "bond_order": 0.78, "charge": -0.87, "hydrogen_bonds_accepted": 0, "angle_from_the_leaving_atom": 112}], "highest_filled_eV": -11.138, "lowest_empty_eV": 0.47, "imaginary_modes_counted_as_real_per_cm": ["2i"]}, "etchant_with_its_waters": {"molecules": "HF + 6 H₂O", "highest_filled_eV": -11.589}}, "mechanism": "associative: the centre takes a new group, and the bond breaks afterwards", "lowest_path_found": [{"point": "the reactants' complex", "molecules": "GeSiH₆O₄ + HF + 6 H₂O", "free_energy_at_25_C_kJ_per_mol": {"ωB97M-V": 20.2, "PBE0-D3(BJ)": 15.0, "r²SCAN-D4": 12.4, "LC-ωPBE-D3(BJ)": 23.6, "ωB97M-V in C-PCM": 21.1}, "energy_without_thermal_terms_by_ωB97M-V_kJ_per_mol": -55.5, "centre": "Ge2", "centre's_charge": 1.78, "centre's_neighbours": [{"atoms": "Ge2–O5", "group": "O(Si), which leaves", "length_ang": 1.759, "bond_order": 0.76, "charge": -0.97, "hydrogen_bonds_accepted": 0}, {"atoms": "Ge2–O1", "group": "OH", "length_ang": 1.778, "bond_order": 0.76, "charge": -0.85, "hydrogen_bonds_accepted": 1, "angle_from_the_leaving_atom": 105}, {"atoms": "Ge2–O3", "group": "OH", "length_ang": 1.767, "bond_order": 0.81, "charge": -0.88, "hydrogen_bonds_accepted": 0, "angle_from_the_leaving_atom": 108}, {"atoms": "Ge2–O4", "group": "OH", "length_ang": 1.777, "bond_order": 0.76, "charge": -0.86, "hydrogen_bonds_accepted": 1, "angle_from_the_leaving_atom": 107}]}, {"point": "saddle 1", "what": "Between the two ends of its descents, Ge2–F7 forms.", "unstable_mode_per_cm": "84i", "that_mode_mostly_changes": ["Ge2–F7"], "free_energy_at_25_C_kJ_per_mol": {"ωB97M-V": 36.8, "PBE0-D3(BJ)": 35.8, "r²SCAN-D4": 25.1, "LC-ωPBE-D3(BJ)": 41.4, "ωB97M-V in C-PCM": 40.6}, "energy_without_thermal_terms_by_ωB97M-V_kJ_per_mol": -42.8, "centre": "Ge2", "centre's_charge": 1.76, "centre's_neighbours": [{"atoms": "Ge2–O5", "group": "O(Si), which leaves", "length_ang": 1.778, "bond_order": 0.71, "charge": -0.99, "hydrogen_bonds_accepted": 0}, {"atoms": "Ge2–O1", "group": "OH", "length_ang": 1.774, "bond_order": 0.78, "charge": -0.87, "hydrogen_bonds_accepted": 0, "angle_from_the_leaving_atom": 103}, {"atoms": "Ge2–O3", "group": "OH", "length_ang": 1.776, "bond_order": 0.76, "charge": -0.84, "hydrogen_bonds_accepted": 1, "angle_from_the_leaving_atom": 100}, {"atoms": "Ge2–O4", "group": "OH", "length_ang": 1.79, "bond_order": 0.72, "charge": -0.83, "hydrogen_bonds_accepted": 1, "angle_from_the_leaving_atom": 101}, {"atoms": "Ge2–F7", "group": "F", "length_ang": 2.545, "bond_order": 0.12, "charge": -0.68, "hydrogen_bonds_accepted": 2, "angle_from_the_leaving_atom": 173}]}, {"point": "intermediate 1", "what": "an adduct", "molecules": "GeSiH₆O₄F⁻ + H₃O⁺ + 5 H₂O", "free_energy_at_25_C_kJ_per_mol": {"ωB97M-V": 13.9, "PBE0-D3(BJ)": 16.8, "r²SCAN-D4": 2.4, "LC-ωPBE-D3(BJ)": 21.6, "ωB97M-V in C-PCM": 17.4}, "energy_without_thermal_terms_by_ωB97M-V_kJ_per_mol": -70.0, "centre": "Ge2", "centre's_charge": 1.76, "centre's_neighbours": [{"atoms": "Ge2–O5", "group": "O(Si), which leaves", "length_ang": 1.87, "bond_order": 0.56, "charge": -0.99, "hydrogen_bonds_accepted": 1}, {"atoms": "Ge2–O1", "group": "OH", "length_ang": 1.807, "bond_order": 0.7, "charge": -0.84, "hydrogen_bonds_accepted": 1, "angle_from_the_leaving_atom": 93}, {"atoms": "Ge2–O3", "group": "OH", "length_ang": 1.799, "bond_order": 0.73, "charge": -0.87, "hydrogen_bonds_accepted": 0, "angle_from_the_leaving_atom": 91}, {"atoms": "Ge2–O4", "group": "OH", "length_ang": 1.811, "bond_order": 0.69, "charge": -0.84, "hydrogen_bonds_accepted": 1, "angle_from_the_leaving_atom": 92}, {"atoms": "Ge2–F7", "group": "F", "length_ang": 1.906, "bond_order": 0.44, "charge": -0.62, "hydrogen_bonds_accepted": 1, "angle_from_the_leaving_atom": 180}]}, {"point": "saddle 2", "what": "Between the two ends of its descents, H22 moves from O13 to O5 and H32 moves from O11 to O13.", "unstable_mode_per_cm": "553i", "that_mode_mostly_changes": ["O13–H22", "O5–H22"], "free_energy_at_25_C_kJ_per_mol": {"ωB97M-V": 25.8, "PBE0-D3(BJ)": 30.7, "r²SCAN-D4": 15.6, "LC-ωPBE-D3(BJ)": 33.7, "ωB97M-V in C-PCM": 28.4}, "energy_without_thermal_terms_by_ωB97M-V_kJ_per_mol": -49.6, "centre": "Ge2", "centre's_charge": 1.77, "centre's_neighbours": [{"atoms": "Ge2–O5", "group": "OH(Si), which leaves", "length_ang": 1.973, "bond_order": 0.43, "charge": -0.9, "hydrogen_bonds_accepted": 0}, {"atoms": "Ge2–O1", "group": "OH", "length_ang": 1.79, "bond_order": 0.73, "charge": -0.85, "hydrogen_bonds_accepted": 1, "angle_from_the_leaving_atom": 89}, {"atoms": "Ge2–O3", "group": "OH", "length_ang": 1.796, "bond_order": 0.73, "charge": -0.87, "hydrogen_bonds_accepted": 0, "angle_from_the_leaving_atom": 86}, {"atoms": "Ge2–O4", "group": "OH", "length_ang": 1.803, "bond_order": 0.71, "charge": -0.84, "hydrogen_bonds_accepted": 1, "angle_from_the_leaving_atom": 92}, {"atoms": "Ge2–F7", "group": "F", "length_ang": 1.846, "bond_order": 0.5, "charge": -0.64, "hydrogen_bonds_accepted": 0, "angle_from_the_leaving_atom": 178}], "other_changing_bonds": [{"atoms": "O5–H22", "length_ang": 1.197, "bond_order": 0.42}, {"atoms": "O11–H32", "length_ang": 1.543, "bond_order": 0.19}, {"atoms": "O13–H22", "length_ang": 1.217, "bond_order": 0.41}, {"atoms": "O13–H32", "length_ang": 1.028, "bond_order": 0.65}]}, {"point": "intermediate 2", "what": "an adduct", "molecules": "GeSiH₇O₄F + 6 H₂O", "free_energy_at_25_C_kJ_per_mol": {"ωB97M-V": 19.5, "PBE0-D3(BJ)": 25.2, "r²SCAN-D4": 12.7, "LC-ωPBE-D3(BJ)": 28.4, "ωB97M-V in C-PCM": 17.7}, "energy_without_thermal_terms_by_ωB97M-V_kJ_per_mol": -57.9, "centre": "Ge2", "centre's_charge": 1.78, "centre's_neighbours": [{"atoms": "Ge2–O5", "group": "OH(Si), which leaves", "length_ang": 2.013, "bond_order": 0.39, "charge": -0.86, "hydrogen_bonds_accepted": 0}, {"atoms": "Ge2–O1", "group": "OH", "length_ang": 1.799, "bond_order": 0.71, "charge": -0.83, "hydrogen_bonds_accepted": 1, "angle_from_the_leaving_atom": 89}, {"atoms": "Ge2–O3", "group": "OH", "length_ang": 1.79, "bond_order": 0.74, "charge": -0.86, "hydrogen_bonds_accepted": 0, "angle_from_the_leaving_atom": 84}, {"atoms": "Ge2–O4", "group": "OH", "length_ang": 1.785, "bond_order": 0.74, "charge": -0.85, "hydrogen_bonds_accepted": 1, "angle_from_the_leaving_atom": 88}, {"atoms": "Ge2–F7", "group": "F", "length_ang": 1.835, "bond_order": 0.52, "charge": -0.63, "hydrogen_bonds_accepted": 0, "angle_from_the_leaving_atom": 177}]}, {"point": "saddle 3", "what": "Between the two ends of its descents, Ge2–O5 breaks.", "unstable_mode_per_cm": "101i", "that_mode_mostly_changes": ["Ge2–O5"], "free_energy_at_25_C_kJ_per_mol": {"ωB97M-V": 28.5, "PBE0-D3(BJ)": 39.9, "r²SCAN-D4": 29.2, "LC-ωPBE-D3(BJ)": 40.9, "ωB97M-V in C-PCM": 29.0}, "energy_without_thermal_terms_by_ωB97M-V_kJ_per_mol": -47.8, "centre": "Ge2", "centre's_charge": 1.79, "centre's_neighbours": [{"atoms": "Ge2–O5", "group": "OH(Si), which leaves", "length_ang": 2.514, "bond_order": 0.14, "charge": -0.88, "hydrogen_bonds_accepted": 0}, {"atoms": "Ge2–O1", "group": "OH", "length_ang": 1.773, "bond_order": 0.77, "charge": -0.85, "hydrogen_bonds_accepted": 1, "angle_from_the_leaving_atom": 82}, {"atoms": "Ge2–O3", "group": "OH", "length_ang": 1.761, "bond_order": 0.8, "charge": -0.87, "hydrogen_bonds_accepted": 0, "angle_from_the_leaving_atom": 81}, {"atoms": "Ge2–O4", "group": "OH", "length_ang": 1.766, "bond_order": 0.79, "charge": -0.84, "hydrogen_bonds_accepted": 1, "angle_from_the_leaving_atom": 84}, {"atoms": "Ge2–F7", "group": "F", "length_ang": 1.792, "bond_order": 0.57, "charge": -0.61, "hydrogen_bonds_accepted": 0, "angle_from_the_leaving_atom": 178}]}, {"point": "the products' complex", "molecules": "GeH₃O₃F + SiH₄O + 6 H₂O", "free_energy_at_25_C_kJ_per_mol": {"ωB97M-V": 23.4, "PBE0-D3(BJ)": 21.2, "r²SCAN-D4": 18.9, "LC-ωPBE-D3(BJ)": 29.1, "ωB97M-V in C-PCM": 24.8}, "energy_without_thermal_terms_by_ωB97M-V_kJ_per_mol": -49.5, "centre": "Ge2", "centre's_charge": 1.83, "centre's_neighbours": [{"atoms": "Ge2–O5", "group": "OH(Si), which leaves", "length_ang": 4.313, "bond_order": 0, "charge": -0.9, "hydrogen_bonds_accepted": 1}, {"atoms": "Ge2–O1", "group": "OH", "length_ang": 1.764, "bond_order": 0.79, "charge": -0.86, "hydrogen_bonds_accepted": 1}, {"atoms": "Ge2–O3", "group": "OH", "length_ang": 1.751, "bond_order": 0.84, "charge": -0.88, "hydrogen_bonds_accepted": 0}, {"atoms": "Ge2–O4", "group": "OH", "length_ang": 1.758, "bond_order": 0.81, "charge": -0.86, "hydrogen_bonds_accepted": 1}, {"atoms": "Ge2–F7", "group": "F", "length_ang": 1.767, "bond_order": 0.61, "charge": -0.58, "hydrogen_bonds_accepted": 0}]}], "barrier": {"at_25_C_kJ_per_mol": {"ωB97M-V": 36.8, "PBE0-D3(BJ)": 39.9, "r²SCAN-D4": 29.7, "LC-ωPBE-D3(BJ)": 41.4, "ωB97M-V in C-PCM": 40.6}, "range_over_the_methods_kJ_per_mol": 11.7, "that_range_as_percent_of_ωB97M-V's_barrier": 32, "by_ωB97M-V_it_runs": "from the separate reactants to saddle 1", "its_parts_by_ωB97M-V_kJ_per_mol": {"energy_in_a_vacuum": -65.0, "the_continuum": 22.2, "zero_point_energy": 17.2, "thermal_enthalpy": -4.9, "minus_T_times_entropy": 67.4}, "the_same_rise_by_the_structures'_B3LYP-D4_kJ_per_mol": 31.9}, "rates": [{"celsius": 25, "barrier_by_ωB97M-V_kJ_per_mol": 36.8, "log10_of_the_rate_per_second_with_1_mol_per_L_of_etchant": {"ωB97M-V": 6.3, "PBE0-D3(BJ)": 5.8, "r²SCAN-D4": 7.6, "LC-ωPBE-D3(BJ)": 5.5, "ωB97M-V in C-PCM": 5.7}, "log10_of_the_dilute_rate_constant_from_the_separate_reactants_by_ωB97M-V_L_per_mol_s": 6.3}, {"celsius": 80, "barrier_by_ωB97M-V_kJ_per_mol": 49.5, "log10_of_the_rate_per_second_with_1_mol_per_L_of_etchant": {"ωB97M-V": 5.5, "PBE0-D3(BJ)": 5.3, "r²SCAN-D4": 6.9, "LC-ωPBE-D3(BJ)": 4.9, "ωB97M-V in C-PCM": 5.0}}], "other_minima": [{"point": "intermediate 3", "what": "an adduct", "molecules": "GeSiH₇O₄F + 6 H₂O", "free_energy_at_25_C_kJ_per_mol": {"ωB97M-V": 4.6, "PBE0-D3(BJ)": 10.8, "r²SCAN-D4": -0.5, "LC-ωPBE-D3(BJ)": 13.3, "ωB97M-V in C-PCM": 5.3}, "energy_without_thermal_terms_by_ωB97M-V_kJ_per_mol": -76.8, "centre": "Ge2", "centre's_charge": 1.78, "centre's_neighbours": [{"atoms": "Ge2–O5", "group": "O(Si), which leaves", "length_ang": 1.8, "bond_order": 0.67, "charge": -0.96, "hydrogen_bonds_accepted": 1}, {"atoms": "Ge2–O1", "group": "OH", "length_ang": 1.799, "bond_order": 0.72, "charge": -0.84, "hydrogen_bonds_accepted": 1, "angle_from_the_leaving_atom": 117}, {"atoms": "Ge2–O3", "group": "OH", "length_ang": 1.796, "bond_order": 0.73, "charge": -0.83, "hydrogen_bonds_accepted": 1, "angle_from_the_leaving_atom": 120}, {"atoms": "Ge2–O4", "group": "OH₂", "length_ang": 1.936, "bond_order": 0.48, "charge": -0.71, "hydrogen_bonds_accepted": 0, "angle_from_the_leaving_atom": 92}, {"atoms": "Ge2–F7", "group": "F", "length_ang": 1.86, "bond_order": 0.49, "charge": -0.63, "hydrogen_bonds_accepted": 0, "angle_from_the_leaving_atom": 91}]}], "net_reaction": {"about": "That bond's reaction with the neutral reagent, between separate molecules in the continuum with no explicit water, each at 1 mol/L but for water, which is pure. Against eight measured equilibria, ωB97M-V's net reactions are 28 kJ/mol (109%) too favourable for the four in which HF replaces a borate's OH, and 6 (47%) off on average for the rest. Against the NBS tables (Wagman et al., J. Phys. Chem. Ref. Data 11, Suppl. 2, 1982), ωB97M-V in SMD hydrates a lone HF 14 kJ/mol (43%) too weakly, and a water 4 kJ/mol (16%) too strongly, which by itself makes the side with HF too high.", "smiles": "F + [OH][Ge]([OH])([OH])[O][SiH3] >> O[SiH3] + [OH][Ge]([OH])([OH])[F]", "free_energy_at_25_C_kJ_per_mol": {"ωB97M-V": -21.6, "PBE0-D3(BJ)": -20.3, "r²SCAN-D4": -24.2, "LC-ωPBE-D3(BJ)": -19.8, "CCSD(T)": -17.1, "ωB97M-V in C-PCM": -17.2}, "energy_without_thermal_terms_by_ωB97M-V_kJ_per_mol": -16.5}, "other_saddles_or_held_points": {"about": "These are the structures' own B3LYP-D4 energies, with no thermal terms, above the reactants' complex. None is on the paths above.", "list": [{"between": ["intermediate 3", "intermediate 1"], "is_a_saddle": true, "energy_kJ_per_mol": 5.5, "changing_bonds_ang": ["O–H 1.28", "O–H 1.14"]}, {"between": ["the products' complex", "intermediate 1"], "is_a_saddle": true, "energy_kJ_per_mol": 44.0, "changing_bonds_ang": ["Ge–O 2.04", "O–H 1.22", "O–H 1.20"]}, {"between": ["intermediate 1", "an adduct"], "is_a_saddle": true, "energy_kJ_per_mol": 45.2, "changing_bonds_ang": ["Ge–O 2.73"]}, {"between": ["an adduct", "an adduct"], "is_a_saddle": true, "energy_kJ_per_mol": 46.6, "changing_bonds_ang": ["O–H 1.20", "O–H 1.22"]}, {"between": ["the products' complex", "an adduct"], "is_a_saddle": true, "energy_kJ_per_mol": 46.7, "changing_bonds_ang": ["Ge–O 2.42"]}]}, "starts_in_the_search": 9213, "series": ["Ge–OSiH₃, with OH or F on the centre, in which what changes is the number of F groups on the centre", "Ge(OH)₃–OSiH₃ with each etchant"], "structures_ang": {"the separate cluster": ["O 1.865 -1.162 -1.121", "Ge 0.266 -0.451 -0.840", "O -0.191 0.815 -1.991", "O -1.086 -1.580 -1.021", "O 0.420 0.152 0.808", "Si -0.483 0.978 1.921", "H 1.944 -1.561 -2.004", "H 0.478 1.516 -2.065", "H -0.996 -2.368 -0.460", "H -0.630 2.396 1.510", "H 0.240 0.899 3.210", "H -1.827 0.366 2.054"], "the reactants' complex": ["O -1.145 -0.861 1.333", "Ge -1.671 -0.066 -0.168", "O -2.425 1.501 0.139", "O -0.365 0.020 -1.370", "O -2.904 -1.134 -0.827", "Si -3.062 -2.116 -2.148", "F 3.472 1.649 -0.504", "O 0.731 0.812 2.369", "O 1.028 2.348 -1.275", "O 1.618 -1.844 -0.763", "O -0.276 2.953 1.020", "O -0.051 -3.356 0.868", "O 2.792 -0.129 0.884", "H -0.468 -0.311 1.807", "H -1.756 2.135 0.504", "H 0.127 0.885 -1.365", "H -4.337 -2.852 -1.987", "H -1.931 -3.073 -2.222", "H -3.101 -1.311 -3.393", "H 3.167 0.816 0.151", "H 0.841 0.943 3.323", "H 0.405 1.673 2.002", "H 1.023 2.914 -2.062", "H 1.977 2.156 -1.075", "H 1.117 -2.485 -0.205", "H 0.923 -1.227 -1.086", "H -0.260 3.879 1.304", "H 0.239 2.905 0.175", "H -0.484 -2.510 1.133", "H 0.345 -3.705 1.680", "H 2.063 0.211 1.469", "H 2.367 -0.821 0.288"], "saddle 1": ["O 2.202 0.160 2.654", "Ge 0.627 -0.060 1.868", "O 0.467 -1.499 0.840", "O -0.195 1.419 1.283", "O -0.425 -0.515 3.227", "Si -1.900 -0.059 3.800", "F 2.192 0.842 0.075", "O -0.744 1.035 -2.592", "O 0.205 -1.301 -3.100", "O -2.211 0.767 -0.534", "O 1.364 2.300 -1.884", "O -2.106 -1.924 -0.047", "O 2.191 -1.324 -1.267", "H 2.806 0.485 1.960", "H 1.102 -1.541 0.082", "H 0.395 1.874 0.657", "H -2.924 -0.104 2.726", "H -2.270 -1.010 4.875", "H -1.851 1.316 4.357", "H 1.734 1.780 -1.111", "H -1.362 0.930 -1.761", "H -0.389 0.102 -2.830", "H 0.995 -1.362 -2.503", "H 0.552 -1.372 -4.002", "H -2.279 -0.213 -0.399", "H -1.601 1.059 0.181", "H 1.203 3.195 -1.550", "H 0.077 1.588 -2.303", "H -1.170 -1.865 0.259", "H -2.076 -2.461 -0.853", "H 2.360 -0.438 -0.833", "H 3.032 -1.804 -1.275"], "intermediate 1": ["O 0.013 1.302 1.079", "Ge -1.474 0.282 0.959", "O -3.072 0.905 1.505", "O -1.283 -1.446 0.452", "O -1.820 0.814 -0.799", "Si -3.239 1.235 -1.518", "F -1.130 -0.255 2.755", "O 2.868 -0.942 -0.393", "O 2.773 1.212 -1.821", "O 2.282 -0.003 1.869", "O 0.944 -1.828 3.425", "O 0.713 -1.903 -1.372", "O 0.236 0.555 -2.558", "H 0.155 1.777 0.245", "H -3.194 0.730 2.451", "H 2.651 -0.598 0.573", "H -4.296 0.215 -1.302", "H -3.740 2.549 -1.042", "H -2.971 1.337 -2.976", "H 1.929 -0.703 2.474", "H -1.124 -2.006 1.229", "H -0.511 0.712 -1.922", "H -0.002 -1.805 -0.695", "H 3.344 1.242 -2.604", "H 1.482 0.529 1.630", "H 0.538 -1.154 -1.987", "H 2.945 -0.101 -0.967", "H 1.107 -1.784 4.379", "H 2.011 -1.405 -0.743", "H 0.128 -1.298 3.277", "H -0.114 0.757 -3.438", "H 1.853 1.079 -2.165"], "saddle 2": ["O -0.632 -1.358 -0.022", "Ge -1.432 -0.149 1.028", "O -3.210 -0.221 1.268", "O -0.467 1.199 1.735", "O -1.833 0.914 -0.585", "Si -3.182 0.730 -1.557", "F -1.110 -1.130 2.559", "O 2.949 -1.670 0.507", "O 1.406 -0.963 -1.757", "O 2.240 0.791 1.639", "O 2.137 1.562 -1.025", "O 0.862 -3.307 1.212", "O -0.216 2.541 -1.339", "H -0.208 -2.087 0.499", "H -3.425 -0.797 2.019", "H 2.750 -0.837 0.991", "H -2.833 1.343 -2.861", "H -3.481 -0.707 -1.739", "H -4.354 1.430 -0.986", "H 2.699 1.242 2.363", "H 0.576 -1.082 -1.229", "H -1.020 1.714 -0.949", "H -0.567 2.034 1.251", "H 1.229 -1.321 -2.639", "H 1.273 0.927 1.795", "H 1.687 -2.797 1.006", "H 2.584 -1.504 -0.388", "H 2.279 1.392 -0.064", "H 0.918 -4.104 0.664", "H 1.960 0.665 -1.398", "H -0.316 3.355 -0.819", "H 0.739 2.196 -1.181"], "intermediate 2": ["O -0.439 1.013 1.635", "Ge -1.465 -0.336 1.031", "O -3.238 -0.293 1.270", "O -0.750 -1.589 -0.021", "O -1.861 0.743 -0.622", "Si -3.357 1.111 -1.297", "F -1.149 -1.268 2.580", "O 2.894 -1.562 0.128", "O 1.061 -1.100 -1.967", "O 2.272 0.769 1.518", "O 1.906 2.767 -0.353", "O 1.022 -3.313 1.108", "O 0.130 1.432 -1.888", "H -0.518 1.801 1.074", "H -3.494 -0.788 2.065", "H 2.731 -0.745 0.654", "H -3.047 1.816 -2.562", "H -4.108 -0.130 -1.581", "H -4.124 2.000 -0.400", "H 2.692 0.959 2.371", "H 0.331 -1.332 -1.336", "H -0.972 1.071 -1.169", "H -0.220 -2.249 0.500", "H 0.948 -1.679 -2.736", "H 1.297 0.777 1.687", "H 1.777 -2.728 0.840", "H 2.390 -1.412 -0.701", "H 2.179 2.105 0.327", "H 1.049 -3.334 2.077", "H 2.717 2.987 -0.837", "H 0.776 1.945 -1.331", "H 0.568 0.560 -2.066"], "saddle 3": ["O -1.883 0.228 -0.064", "Ge -0.991 -1.110 -0.811", "O -0.786 -2.623 0.067", "O 0.239 -0.747 -2.025", "O 0.768 -0.385 0.832", "Si 1.933 -1.439 1.381", "F -2.241 -1.560 -2.014", "O -1.444 0.321 2.630", "O -1.825 -2.432 2.548", "O 1.397 2.103 0.121", "O -0.923 2.649 -1.121", "O 2.675 0.330 -1.537", "O -0.337 1.485 -3.585", "H -1.719 0.310 0.909", "H -1.181 -2.581 0.982", "H -1.829 0.979 3.229", "H 3.083 -0.652 1.889", "H 1.354 -2.245 2.478", "H 2.390 -2.338 0.297", "H 0.563 2.425 -0.324", "H -1.776 -1.459 2.690", "H 1.021 0.563 0.655", "H 1.121 -0.408 -1.715", "H -2.771 -2.640 2.554", "H 1.665 2.788 0.750", "H 2.399 1.121 -1.022", "H -0.483 0.461 2.656", "H -0.745 2.361 -2.047", "H 2.981 0.673 -2.390", "H -1.369 1.866 -0.726", "H -1.109 1.331 -4.151", "H -0.176 0.624 -3.134"], "the products' complex": ["O -1.958 0.235 -0.246", "Ge -1.318 -1.126 -1.166", "O -0.674 -2.460 -0.233", "O -0.217 -0.662 -2.455", "O 1.206 0.263 2.043", "Si 2.191 -1.060 2.202", "F -2.709 -1.695 -2.097", "O -1.449 0.078 2.367", "O -1.656 -2.642 2.244", "O 1.599 1.911 -0.004", "O -0.773 2.653 -0.987", "O 2.254 -0.164 -1.647", "O -0.553 1.830 -3.639", "H -1.812 0.167 0.742", "H -1.080 -2.554 0.678", "H -1.820 0.735 2.975", "H 3.601 -0.641 2.408", "H 1.703 -1.792 3.392", "H 2.124 -1.938 1.009", "H 0.738 2.267 -0.369", "H -1.689 -1.676 2.441", "H 1.364 0.906 1.293", "H 0.727 -0.506 -2.143", "H -2.579 -2.940 2.270", "H 2.173 2.677 0.149", "H 2.128 0.640 -1.085", "H -0.467 0.221 2.352", "H -0.707 2.509 -1.960", "H 2.805 0.125 -2.390", "H -1.269 1.861 -0.681", "H -1.378 1.880 -4.146", "H -0.507 0.900 -3.316"], "intermediate 3": ["O 1.057 -1.483 2.157", "Ge 0.473 0.132 1.622", "O -0.729 1.101 2.537", "O -1.012 -0.780 0.778", "O 1.085 0.733 0.039", "Si 2.601 1.331 -0.304", "F 1.871 0.970 2.518", "O -0.656 1.149 -2.078", "O -2.794 0.663 -0.428", "O -2.764 2.631 1.478", "O -0.408 -2.581 -0.947", "O 2.146 -2.896 0.015", "O -0.459 -1.268 -3.357", "H 1.806 -1.369 2.765", "H 1.832 -2.448 0.833", "H -1.729 -0.198 0.341", "H 3.658 0.415 0.184", "H 2.662 1.416 -1.782", "H 2.798 2.683 0.268", "H -0.264 1.679 3.164", "H -0.039 1.026 -1.318", "H -0.396 1.983 -2.498", "H -2.186 0.984 -1.133", "H -2.911 1.432 0.182", "H -2.051 2.110 1.916", "H -3.508 2.614 2.098", "H -0.555 -0.352 -3.001", "H -0.759 -1.499 0.087", "H 2.383 -3.795 0.290", "H 0.535 -2.785 -0.740", "H -1.280 -1.440 -3.842", "H -0.408 -2.159 -1.842"]}, "run_times": ["search by a learned potential (OrbMol-v2) plus a model of solvation (32 atoms): 647 s on 32 vCPUs (Intel Xeon).", "convergence of saddles, with the descents to their ends, by B3LYP-D4 in C-PCM water, in PySCF, 9 runs (32 atoms): 431 to 921 s each on 16 vCPUs (AMD EPYC, Intel Xeon).", "relaxation of the lowest candidates by B3LYP-D4 in C-PCM water, in PySCF, 5 runs (32 atoms): 495 to 705 s each on 16 vCPUs (AMD EPYC, Intel Xeon).", "vibrations by B3LYP-D4 in C-PCM water, in PySCF, 8 runs (32 atoms): 826 to 1,462 s each on 32 vCPUs (AMD EPYC, Intel Xeon).", "def2-TZVPD single points in PySCF, in four functionals in SMD water, and in ωB97M-V also in C-PCM and a vacuum, 14 runs (32 atoms): 717 to 1,314 s each on 8 vCPUs (AMD EPYC, Intel Xeon).", "search by a learned potential (OrbMol-v2) plus a model of solvation, 2 runs (12 to 20 atoms): 72 to 680 s each on 16 vCPUs (AMD EPYC, Intel Xeon).", "relaxation of the lowest candidates by B3LYP-D4 in C-PCM water, in PySCF, 5 runs (2 to 20 atoms): 12 to 307 s each on 4 vCPUs (AMD EPYC, Intel Xeon).", "vibrations by B3LYP-D4 in C-PCM water, in PySCF, 4 runs (2 to 12 atoms): 7 to 275 s each on 4 vCPUs (AMD EPYC).", "vibrations by B3LYP-D4 in C-PCM water, in PySCF (20 atoms): 299 s on 16 vCPUs (Intel Xeon).", "search by a learned potential (OrbMol-v2) plus a model of solvation, 3 runs (2 to 8 atoms): 11 to 182 s each on 4 vCPUs (AMD EPYC).", "def2-TZVPD single points in PySCF, in four functionals in SMD water, and in ωB97M-V also in C-PCM and a vacuum, 5 runs (2 to 20 atoms): 11 to 288 s each on 4 vCPUs (AMD EPYC)."]}